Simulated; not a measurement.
{"formula": "Sb2Se3", "space_group": "Pnma", "property": "a dopant's or impurity's charge states, levels and formation energy", "of": {"defect": "Gd on Sb's site", "site": ["Sb", "4c", 0.0304, 0.25, 0.171]}, "series": ["Guests on Sb's site in Sb2Se3 (Pnma)", "Gd on Sb's site in different crystals"], "results": {"r²SCAN+rVV10": {"method": {"name": "r²SCAN+rVV10 supercell at one k-point, searched from several starting structures in PBEsol, corrected for its size, and set against HSE06's band edges, with the energies of the states that are stable or nearly so from a larger supercell of 120 atoms at four k-points, with the 4f electrons of Gd held in the core, as many as Gd³⁺ has", "program": "VASP 6.6.1 for the supercells and the alignment of the band edges, and our DFT code for the host's permittivities, gap in HSE06 and competing phases, with our own scripts for the search, the relaxations and the size correction", "known_error": "As it's run here, against 16 measured levels of s and p elements on a site (12 in Si or Ge), this method was 0.09 eV off on average, or 7% of the gap (34% at worst), where guessing mid-gap is 31% off. That passed our mark. It gave no value for 2 more. The tests of the method as it's run here weren't blind: the calculation, and our rules for which values count, were refined after results on those cases had been seen, though nothing was fitted to them. Any level at which the 4f shell of Gd gains or loses an electron is missing, and so is any charge that needs one. Formation energies were checked only for 8 interstitial 3d metals in Si, and were 0.43 eV (16%) from measured ones on average, and mostly too low.", "formation_energies": "They are VASP's, all raised by 0.03 eV, which is our DFT code's difference from it on single points at a charge of 0, each with its own elements. That is because VASP's PAW files here are lighter."}, "values": {"host_band_gap_in_HSE06_eV": 1.41, "stable_charges": [2, 0, -2], "transition_levels": [{"charges": "+2/0", "above_valence_band_eV": 0.28, "below_conduction_band_eV": 1.14}, {"charges": "0/-2", "above_valence_band_eV": 1.3, "below_conduction_band_eV": 0.11}], "formation_energy_with_fermi_level_at_valence_band_top_eV": {"+2": -5.06, "+1": -4.48, "0": -4.51, "-1": -2.91, "-2": -1.92}, "formation_energy_with_fermi_level_in_mid_gap_eV": -4.51, "growth_for_these_energies": {"chemical_potentials_from_elements_at_0_K_eV": {"Gd": 0.0, "Sb": 0.0}}}, "bader_charges": {"method": "Bader's partition of r²SCAN+rVV10's density in our DFT code, on VASP's structures and spins, in units of e. They are usually much smaller than formal charges.", "by_the_cell's_charge": {"+2": {"guest": 1.86, "atom_that_it_replaces": 1.01, "nearest_neighbours": [{"element": "Se", "count": 7, "mean_charge": -0.68, "in_the_perfect_crystal": -0.67}]}, "0": {"guest": 1.87, "atom_that_it_replaces": 1.01, "nearest_neighbours": [{"element": "Se", "count": 7, "mean_charge": -0.8, "in_the_perfect_crystal": -0.67}]}, "−2": {"guest": 1.83, "atom_that_it_replaces": 1.01, "nearest_neighbours": [{"element": "Se", "count": 7, "mean_charge": -0.81, "in_the_perfect_crystal": -0.67}]}}}, "second_code": {"method": "Our DFT code repeated the stable states in r²SCAN+rVV10 as single points on VASP's structures and spins, with its own PAW files and its own energies of the elements. It then searched each for a lower electronic state, with the spin free and the atoms held. The structures, the band edges, any change in a larger supercell and any hydrogen-like estimate are taken from the first calculation, so those aren't checked.", "levels_above_valence_band": {"(+2/0)": {"VASP_eV": 0.28, "dft_eV": 0.29, "difference_as_percent_of_the_gap": 0.8}, "(0/−2)": {"VASP_eV": 1.3, "dft_eV": 1.31, "difference_as_percent_of_the_gap": 1.3}}, "formation_energy_from_the_elements_in_mid_gap": {"VASP_eV": -4.54, "dft_eV": -4.51, "difference_as_percent": 0.7}, "search_by_charge": {"+2": "It found no state more than 0.05 eV lower.", "0": "It found no state more than 0.05 eV lower.", "−2": "It found no state more than 0.05 eV lower."}}}, "HSE06": {"method": {"name": "HSE06 supercell at one k-point, with the atoms relaxed from where r²SCAN+rVV10 left them after a search in PBEsol, and also from where the other hybrid did, and corrected for its size, with r²SCAN+rVV10's changes of energy in a larger supercell of 120 atoms at four k-points, with the 4f electrons of Gd held in the core, as many as Gd³⁺ has", "program": "Our DFT code, after the semilocal runs in VASP 6.6.1, with our own scripts for the search, the relaxations and the size correction", "known_error": "As it's run here, against 18 measured levels of s and p elements on a site (13 in Si or Ge), this method was 0.08 eV off on average, or 9% of the gap (36% at worst), and mostly too high, where guessing mid-gap is 32% off. That passed our mark. The tests of the method as it's run here weren't blind: the calculation, and our rules for which values count, were refined after results on those cases had been seen, though nothing was fitted to them. Any level at which the 4f shell of Gd gains or loses an electron is missing, and so is any charge that needs one."}, "values": {"host_band_gap_eV": 1.44, "stable_charges": [2, 0, -2], "transition_levels": [{"charges": "+2/0", "above_valence_band_eV": 0.34, "below_conduction_band_eV": 1.11}, {"charges": "0/-2", "above_valence_band_eV": 1.38, "below_conduction_band_eV": 0.06}]}}, "DD-RSH-CAM": {"method": {"name": "DD-RSH-CAM supercell at one k-point, with the atoms relaxed from where r²SCAN+rVV10 left them after a search in PBEsol, and also from where the other hybrid did, and corrected for its size, with r²SCAN+rVV10's changes of energy in a larger supercell of 120 atoms at four k-points, with the 4f electrons of Gd held in the core, as many as Gd³⁺ has", "program": "Our DFT code, after the semilocal runs in VASP 6.6.1, with our own scripts for the search, the relaxations and the size correction", "known_error": "As it's run here, against 16 measured levels of s and p elements on a site (13 in Si or Ge), this method was 0.10 eV off on average, or 10% of the gap (42% at worst), and mostly too high, where guessing mid-gap is 31% off. That passed our mark. It gave no value for 2 more. The tests of the method as it's run here weren't blind: the calculation, and our rules for which values count, were refined after results on those cases had been seen, though nothing was fitted to them. Any level at which the 4f shell of Gd gains or loses an electron is missing, and so is any charge that needs one."}, "values": {"host_band_gap_eV": 1.37, "stable_charges": [2, 0, -2], "transition_levels": [{"charges": "+2/0", "above_valence_band_eV": 0.3, "below_conduction_band_eV": 1.07}, {"charges": "0/-2", "above_valence_band_eV": 1.34, "below_conduction_band_eV": 0.03}]}}}, "agreement": "The functionals r²SCAN+rVV10, HSE06 and DD-RSH-CAM agree that this defect can turn positive (a donor level) or negative (an acceptor level), and that it is stable at a charge of +2, 0 and −2. A level counts here however deep it is, and needn't dope the crystal. Of the levels that can be compared, (0/−2) differs most: r²SCAN+rVV10, HSE06 and DD-RSH-CAM put it 92%, 96% and 98% of the way up their gaps, and differ by 6% of the gap. These results aren't independent: the hybrids start from r²SCAN+rVV10's structures and spins, or from each other's, and try no other charge, and r²SCAN+rVV10 takes HSE06's band edges.", "formation_energy_from_the_elements_in_mid_gap": {"about": "The guest comes from its element at 0 K, and any atom that it replaces returns to its own, so no compound limits their chemical potentials. The Fermi level is in the middle of HSE06's gap, and each method has its own lowest charge there. The elements have r²SCAN's structures and magnetic orders in each method, but for weak moments and moves worth under 0.05 eV, and any change that r²SCAN found in a larger supercell is added in each. Unless it's noted otherwise, the r²SCAN and rev-vdW-DF2 values are VASP's, shifted by our DFT code's difference from it on single points in r²SCAN. The HSE06 value comes from the same code and supercells as its levels, with no dispersion forces. The rev-vdW-DF2 value comes from single points in VASP on r²SCAN's structures and spins, at each charge within 0.5 eV of the lowest in r²SCAN. HSE06's and rev-vdW-DF2's formation energies haven't been checked against measurements. The 4f electrons of Gd are held in the core, in the metal too, which may move all these values alike by some tenths of an eV.", "r²SCAN+rVV10": {"program": "VASP, shifted towards our DFT code", "charge": 0, "energy_eV": -4.51}, "HSE06": {"program": "our DFT code", "charge": 0, "energy_eV": -4.47, "by_charge_with_fermi_level_at_valence_band_top_eV": {"+2": -5.14, "0": -4.47, "−2": -1.71}}, "rev-vdW-DF2": {"program": "VASP, shifted towards our DFT code", "charge": 0, "energy_eV": -3.91}, "agreement": {"on_the_sign": "they agree", "spread_eV": 0.6, "spread_as_percent_of_the_mean_size": 14}}, "explaining_quantities": {"about": "These are for the first supercell, and the charges that came out stable, except those whose energy is only an estimate. Each functional relaxes from the last one's structure, and stops once it's predicted to gain under 8 meV more (16 in r²SCAN, after its first step), so distances may be a few hundredths of an Å off its own minimum, or still the last one's. One k-point can split bonds that should be equal, by as much as 6% for a soft centre in a narrow gap, and so a splitting of that size doesn't show a real distortion. A guest's move off its site may be false too. Orbitals are Kohn–Sham ones at the supercell's one k-point, which misses the band edges, and count from that functional's own valence-band top with no correction for the cell's charge, so they aren't transition levels. The nearest atoms needn't all be bonded.", "host_band_edges_on_r²SCAN+rVV10's_structure_with_the_mean_potentials_aligned": {"r²SCAN+rVV10": {"valence_band_top_eV": 0.0, "conduction_band_bottom_eV": 1.09}, "HSE06": {"valence_band_top_eV": -0.21, "conduction_band_bottom_eV": 1.21}}, "host_static_permittivity_in_r²SCAN_principal_values": [12.8, 101.4, 108.6], "r²SCAN+rVV10": {"moments_and_shares": "within VASP's atomic spheres", "nearest_atoms_of_the_replaced_atom_Å": {"Se": [2.67, 2.68, 2.69, 3.2, 3.22, 3.25]}, "by_charge": {"+2": {"nearest_atoms_Å": {"Se": [2.88, 2.9, 2.91, 2.93, 2.97, 3.01, 3.06]}, "guest_off_its_site_Å": 0.71, "largest_move_of_a_host_atom_Å": 0.82, "the_cell's_moment_μB": 0, "highest_filled_orbital": {"eV": -0.11, "percent_on_the_guest": 0}, "lowest_empty_orbital": {"eV": 1.13, "percent_on_the_guest": 1}}, "0": {"nearest_atoms_Å": {"Se": [2.9, 2.92, 2.92, 2.97, 2.98, 2.98, 3.33]}, "guest_off_its_site_Å": 0.43, "largest_move_of_a_host_atom_Å": 0.16, "the_cell's_moment_μB": 0, "highest_filled_orbital": {"eV": -0.06, "percent_on_the_guest": 1}, "lowest_empty_orbital": {"eV": 1.39, "percent_on_the_guest": 2}}, "-2": {"nearest_atoms_Å": {"Se": [2.87, 2.88, 2.88, 2.91, 2.94, 2.94, 3.38]}, "guest_off_its_site_Å": 0.47, "largest_move_of_a_host_atom_Å": 0.81, "the_cell's_moment_μB": 0, "highest_filled_orbital": {"eV": 0.47, "percent_on_the_guest": 1}, "lowest_empty_orbital": {"eV": 1.38, "percent_on_the_guest": 1}}}}, "HSE06": {"moments_and_shares": "Hirshfeld's and Voronoi's, in our DFT code", "nearest_atoms_of_the_replaced_atom_Å": {"Se": [2.64, 2.66, 2.67, 3.21, 3.25, 3.26]}, "by_charge": {"+2": {"nearest_atoms_Å": {"Se": [2.89, 2.91, 2.92, 2.95, 2.97, 3.01, 3.08]}, "guest_off_its_site_Å": 0.73, "largest_move_of_a_host_atom_Å": 0.86, "the_cell's_moment_μB": 0, "highest_filled_orbital": {"eV": -0.1, "percent_on_the_guest": 0}, "lowest_empty_orbital": {"eV": 1.61, "percent_on_the_guest": 1}}, "0": {"nearest_atoms_Å": {"Se": [2.91, 2.91, 2.92, 2.98, 2.98, 3.01, 3.38]}, "guest_off_its_site_Å": 0.44, "largest_move_of_a_host_atom_Å": 0.17, "the_cell's_moment_μB": 0, "highest_filled_orbital": {"eV": -0.07, "percent_on_the_guest": 0}, "lowest_empty_orbital": {"eV": 1.8, "percent_on_the_guest": 0}}, "-2": {"nearest_atoms_Å": {"Se": [2.86, 2.87, 2.89, 2.93, 2.95, 2.96, 3.35]}, "guest_off_its_site_Å": 0.53, "largest_move_of_a_host_atom_Å": 1.08, "the_cell's_moment_μB": 0, "highest_filled_orbital": {"eV": 0.3, "percent_on_the_guest": 0}, "lowest_empty_orbital": {"eV": 1.77, "percent_on_the_guest": 0}}}}, "DD-RSH-CAM": {"moments_and_shares": "Hirshfeld's and Voronoi's, in our DFT code", "nearest_atoms_of_the_replaced_atom_Å": {"Se": [2.66, 2.67, 2.68, 3.21, 3.25, 3.25]}, "by_charge": {"+2": {"nearest_atoms_Å": {"Se": [2.9, 2.92, 2.93, 2.96, 2.98, 3.01, 3.07]}, "guest_off_its_site_Å": 0.72, "largest_move_of_a_host_atom_Å": 0.86, "the_cell's_moment_μB": 0, "highest_filled_orbital": {"eV": -0.11, "percent_on_the_guest": 0}, "lowest_empty_orbital": {"eV": 1.52, "percent_on_the_guest": 1}}, "0": {"nearest_atoms_Å": {"Se": [2.91, 2.93, 2.93, 2.98, 2.99, 3.0, 3.36]}, "guest_off_its_site_Å": 0.44, "largest_move_of_a_host_atom_Å": 0.16, "the_cell's_moment_μB": 0, "highest_filled_orbital": {"eV": -0.08, "percent_on_the_guest": 0}, "lowest_empty_orbital": {"eV": 1.72, "percent_on_the_guest": 0}}, "-2": {"nearest_atoms_Å": {"Se": [2.87, 2.88, 2.89, 2.93, 2.95, 2.96, 3.4]}, "guest_off_its_site_Å": 0.49, "largest_move_of_a_host_atom_Å": 0.84, "the_cell's_moment_μB": 0, "highest_filled_orbital": {"eV": 0.5, "percent_on_the_guest": 0}, "lowest_empty_orbital": {"eV": 1.7, "percent_on_the_guest": 0}}}}}, "structure": {"host": {"relaxed_in": "r²SCAN+rVV10", "relaxed_by": "our DFT code", "cell": {"a": 12.011, "b": 3.989, "c": 11.609}, "sites": [["Sb", "4c", 0.0304, 0.25, 0.171], ["Sb", "4c", 0.3552, 0.25, 0.9615], ["Se", "4c", 0.0531, 0.25, 0.6286], ["Se", "4c", 0.2104, 0.25, 0.3061], ["Se", "4c", 0.3721, 0.25, 0.5542]], "starting_structure": "a measured one from the Crystallography Open Database"}, "defect_in_r²SCAN+rVV10": {"supercell_vectors_Å": [[0.0, 0.0, -11.609], [0.0, -11.966, 0.0], [-12.011, 0.0, 0.0]], "the_16_nearest_atoms_from_the_guest_by_charge_Å": {"+2": [["Se", 1.93, -1.89, -1.01], ["Se", -0.37, 1.88, 2.18], ["Se", 1.69, 1.94, -1.36], ["Se", -1.14, -0.1, -2.7], ["Se", 2.77, -0.66, 0.86], ["Se", -0.36, -2.06, 2.16], ["Se", -3.06, -0.09, 0.11], ["Sb", 0.57, 3.94, -0.13], ["Sb", 0.59, -4.13, 0.11], ["Sb", 0.13, 1.94, -3.84], ["Sb", 2.05, -2.12, 3.18], ["Sb", 1.96, 2.05, 3.32], ["Sb", -1.48, -0.02, 4.3], ["Sb", -3.94, 1.93, -1.73], ["Sb", 0.11, -2.04, -4.29], ["Sb", -3.89, -2.11, -1.75]], "0": [["Se", 1.51, 2.04, -1.4], ["Se", 2.56, 0.0, 1.4], ["Se", 1.51, -2.06, -1.42], ["Se", -0.58, -1.94, 2.17], ["Se", -0.57, 1.97, 2.16], ["Se", -1.42, 0.02, -2.63], ["Se", -3.32, 0.02, 0.17], ["Sb", 0.41, 4.03, -0.14], ["Sb", 0.4, -4.03, -0.17], ["Sb", 1.85, 1.93, 3.16], ["Sb", 1.84, -1.95, 3.16], ["Sb", -0.2, -1.98, -4.01], ["Sb", -0.2, 2.06, -3.99], ["Sb", -1.66, 0.04, 4.28], ["Sb", -4.18, -1.98, -1.65], ["Sb", -4.18, 2.05, -1.65]], "-2": [["Se", -0.57, -1.99, 1.98], ["Se", -0.55, 2.04, 1.96], ["Se", 2.6, 0.01, 1.26], ["Se", 1.57, 1.98, -1.45], ["Se", -1.53, -0.01, -2.51], ["Se", 1.58, -1.98, -1.5], ["Se", -3.38, 0.05, 0.1], ["Sb", 1.84, -1.95, 3.02], ["Sb", 1.85, 1.99, 3.01], ["Sb", 0.36, -4.03, -0.29], ["Sb", 0.23, 1.56, -3.77], ["Sb", 0.34, 4.09, -0.26], ["Sb", 0.23, -1.54, -3.89], ["Sb", -1.73, 0.07, 4.24], ["Se", 0.8, 0.04, 4.85], ["Se", 2.57, -4.01, 1.26]]}}}, "notes": {"on all the methods": ["Charges from +2 to −2 were calculated, in a supercell of 60 atoms whose images lie 11.6 Å apart. There, at one mean-value k-point, away from Γ, VASP relaxed 92 defect structures with PBEsol, and then, with r²SCAN+rVV10, the best at each charge that the defect held. A relaxation stops, often at its first step in the second functional, once it is predicted to gain under 4 meV more in the first or 8 meV in the second (16 after its first step), and that gain is counted. One that runs out of steps may have up to 50 meV left. The size correction (after Kumagai and Oba) uses a static permittivity of 13 to 109 by axis. Of the structures in PBEsol, 28 began from random distortions on the reported site, at charges of +2, +1, 0, −1 and −2. Where PBEsol left other forms near the best there, the lowest few were relaxed in r²SCAN+rVV10 too. Last, four in PBEsol began from the best structure of a nearby charge. That stage found no clearly lower state that is counted. Each of two sites of Sb had its own search through the charges. The numbers here are for the site Sb1, on which the defect costs least in r²SCAN+rVV10, to within 0.1 eV, in mid-gap.", "The levels on the other site are only for information, and are from r²SCAN+rVV10's energies in the first supercell, counted from HSE06's valence-band top. On Sb2 it costs 0.09 eV more in mid-gap, and has (+2/0) at 0.27 eV.", "An electron that might trap itself beside it wasn't sought.", "This Gd has its usual valence at a charge of 0, so at −2 the last electrons may be trapped on the host's atoms beside it.", "This Gd has no valence electron left to give once the defect's charge is 0, so at +2 the further holes are on the host's atoms.", "Only the nearest neighbours are listed, so longer bonds may be left out.", "An element's sites are numbered in the order in which the structure lists them.", "Every value leaves out spin–orbit coupling, which in r²SCAN+rVV10 narrows the host's gap by 0.09 eV (8%).", "The host was relaxed with its symmetry kept. On a coarser k-mesh that both codes took, VASP's gap with the supercell's PAW files differs from our DFT code's in HSE06 by −0.030 eV (−2.1%), and in DD-RSH-CAM by −0.054 eV (−4.0%). The conduction-band bottom is set by our DFT code's gap, so depths below it from VASP's cells would change by as much against VASP's own.", "DD-RSH-CAM's share of exact exchange comes from the electronic permittivity in r²SCAN, and wasn't made self-consistent. Fitted to the screening in the random-phase approximation on r²SCAN's bands, its inverse range is 1.19 Å⁻¹.", "The search can still miss a lower structure. In 91 settled defects of a random sample, twelve further random starting structures at each charge that they held lowered the least energy at some Fermi level by over 0.1 eV in 11, in r²SCAN's first supercell. The median of those falls was 0.4 eV (17% of the gap), and the largest 1.9 eV. Counting unstable charges too, 27 of 424 states fell by over 0.1 eV. This record's values include no such further random structures.", "To scale any error here, 0.1 eV is 7.1% of this crystal's gap in HSE06. The tests and other runs of ours that the methods' notes cite mostly used earlier builds of the programs."], "on r²SCAN+rVV10": ["Aligned by the mean electrostatic potential, HSE06's valence-band top lies 0.21 eV below r²SCAN+rVV10's, and its conduction-band bottom 0.12 eV above r²SCAN+rVV10's, whose gap is 1.09 eV with the supercell's settings. Unless it is said below, a deep level stays put while those edges move, so its depth changes by that edge's shift.", "With r²SCAN+rVV10, VASP also relaxed the states that are stable or nearly so in a larger supercell, of 120 atoms whose images lie 16.7 Å apart, and corrected them likewise. That changed their energies by +0.03 eV at +2, −0.04 eV at +1, −0.03 eV at 0, −0.06 eV at −1 and −0.06 eV at −2. In that cell they and the perfect crystal were last relaxed with four k-points in place of one, which by itself changed their energies by up to 0.02 eV, except that a state with a trapped or a widely spread carrier kept one, and takes that change from a state without it. The results include those changes, while the structures and the relaxation that follows a capture are the first cell's. Any other charge takes the change of the nearest one that was repeated. Counting from the valence-band top, the first cell alone gave (+2/0) at 0.31 eV; (0/−2) at 1.31 eV.", "The level (+2/0) takes more than one electron at once (negative U), and there the charge +1 lies 0.30 eV higher. The level (0/−2) takes more than one electron at once (negative U), and there the charge −1 lies 0.31 eV higher.", "At a charge of 0, it has 7 Se at 2.90 to 3.33 Å, where Sb had 6 Se at 2.67 to 3.23 Å, and lies 0.4 Å off the site. At a charge of +2, it has 7 Se at 2.88 to 3.06 Å, where Sb had 6 Se at 2.67 to 3.23 Å, and lies 0.7 Å off the site, and one Se atom has moved 0.8 Å off its site, and two Se have formed a bond of 2.39 Å. At a charge of −2, it has 7 Se at 2.87 to 3.38 Å, where Sb had 6 Se at 2.67 to 3.23 Å, and lies 0.5 Å off the site, and 2 Sb atoms have moved 0.7 to 0.8 Å towards the defect's site.", "The following capture's numbers are only for information, and aren't settled, since a carrier has a wide orbital, which so small a cell confines. At a charge of +2 the defect can capture an electron from the conduction-band bottom, which frees 0.83 eV. The atoms then move, by 11.8 amu^½ Å in mass-weighted distance. Any error in HSE06's gap passes into these energies. This capture is at the level (+2/+1), 0.58 eV above the valence-band top and 0.83 eV below the conduction-band bottom. That isn't among the levels above, since the state at a charge of +1 misses being stable by 0.30 eV where it comes nearest. In that state, with one unpaired electron and 47% of the atoms' spin on seven Se, it has 7 Se at 2.91 to 3.24 Å, where Sb had 6 Se at 2.67 to 3.23 Å, and lies 0.5 Å off the site.", "The 4f electrons of Gd are held in the core, so any band edge, level or trapping that they would bring is left out. That near the valence-band top, and at so high a charge, (+2/0) may not lie in the gap at all, given the error of the correction for the cell's size. That near the conduction-band bottom, and at so high a charge, (0/−2) may not lie in the gap at all, given the error of the correction for the cell's size.", "The level (0/−2) lies inside r²SCAN's own conduction band, and would leave the gap if it moved with that edge to HSE06's. By this method, the last two electrons at a charge of −2 leave the spin as it was, and this Gd's bonds about as long. So they may be a pair that the perfect crystal would trap too, which wasn't calculated, and that charge may not be the defect's own.", "The formation energies count from the elements at 0 K, and not from a real growth, since a compound that limits that is held out so that predictions can be checked on it. So they don't tell how readily the defect forms, and may be below zero."], "on HSE06": ["Our DFT code then relaxed the perfect cell and six of the defect's structures in HSE06, on the same lattice but without dispersion forces. The perfect cell's atoms moved by up to 0.03 Å, which gained 0.14 eV, and the defect's structures were given the same moves beforehand. The valence-band top and the gap of 1.44 eV are HSE06's by our DFT code for the crystal's own cell, whose atoms were relaxed likewise, but on a k-mesh and with its symmetry kept. That widened the gap by 0.03 eV.", "At each structure's end our DFT code searched for a lower electronic state, with the net spin free. The atoms were held in that search, so it can miss a state that is lower only once they have moved. For the states that count it found none more than 0.03 eV lower.", "At a charge of −2 the defect was also relaxed from the structure and spin that it has in DD-RSH-CAM, which gave no clearly lower state that it holds tightly.", "With r²SCAN+rVV10, VASP also relaxed the states that are stable or nearly so in a larger supercell, of 120 atoms whose images lie 16.7 Å apart, and corrected them likewise. That changed their energies by +0.03 eV at +2, −0.04 eV at +1, −0.03 eV at 0, −0.06 eV at −1 and −0.06 eV at −2. In that cell they and the perfect crystal were last relaxed with four k-points in place of one, which by itself changed their energies by up to 0.02 eV, except that a state with a trapped or a widely spread carrier kept one, and takes that change from a state without it. HSE06 wasn't run in that cell, and its energies at those charges are given the same changes. Any other charge takes the change of the nearest one that was repeated.", "As the Fermi level rises through the gap, the defect's charge goes from +2 to 0, then −2. (+2/0) lies 0.34 eV above the valence-band top and 1.11 eV below the conduction-band bottom. It takes more than one electron at once (negative U), and there the charge +1 lies 0.28 eV higher. (0/−2) lies 1.38 eV above the valence-band top and 0.06 eV below the conduction-band bottom. It takes more than one electron at once (negative U), and there the charge −1 lies 0.27 eV higher.", "Counting from the valence-band top, the study from r²SCAN+rVV10's energies, in HSE06's gap of 1.41 eV on r²SCAN's structure, has (+2/0) at 0.28 eV; (0/−2) at 1.30 eV.", "At a charge of 0, it has 7 Se at 2.91 to 3.38 Å, where Sb had 3 Se at 2.64 to 2.67 Å, and lies 0.4 Å off the site. At a charge of +2, it has 7 Se at 2.89 to 3.08 Å, where Sb had 3 Se at 2.64 to 2.67 Å, and lies 0.7 Å off the site, and one Se atom has moved 0.9 Å off its site, and two Se have formed a bond of 2.37 Å. At a charge of −2, it has 7 Se at 2.86 to 3.35 Å, where Sb had 3 Se at 2.64 to 2.67 Å, and lies 0.5 Å off the site, and 2 Sb atoms have moved 1.0 to 1.1 Å towards the defect's site.", "The defect's own relaxation in HSE06 gained 0.03 eV at +2, 0.01 eV at +1, 0.01 eV at 0, 0.03 eV at −1 and 0.12 eV at −2.", "The following capture's numbers are only for information, and aren't settled, since one of its two states isn't counted as stable. At a charge of +2 the defect can capture an electron from the conduction-band bottom, which frees 0.82 eV. The atoms then move, by 12.2 amu^½ Å in mass-weighted distance, and give 0.91 eV to phonons, which is more than that, so it gives off no light. Of that relaxation, 0.08 eV is the correction for the cell's size, mostly for the ions' polarisation beyond it. The motion and its forces are only those within the cell. By the forces that set off that motion, the phonons' mean energy is 9 meV, and so the Huang–Rhys factor is 101. The two states' parabolas cross 0.00 eV up, which is the classical barrier to capture without light. Any error in HSE06's gap passes into these energies. This capture is at the level (+2/+1), 0.62 eV above the valence-band top and 0.82 eV below the conduction-band bottom. That isn't among the levels above, since the state at a charge of +1 misses being stable by 0.28 eV where it comes nearest. In that state, with one unpaired electron, it has 7 Se at 2.92 to 3.27 Å, where Sb had 3 Se at 2.64 to 2.67 Å, and lies 0.5 Å off the site.", "The 4f electrons of Gd are held in the core, so any band edge, level or trapping that they would bring is left out. That near the conduction-band bottom, and at so high a charge, (0/−2) may not lie in the gap at all, given the error of the correction for the cell's size.", "In the study in r²SCAN, the last two electrons at a charge of −2 leave the spin as it was, and this Gd's bonds about as long. So they may be a pair that the perfect crystal would trap too, which wasn't calculated, and that charge may not be the defect's own."], "on DD-RSH-CAM": ["Our DFT code then relaxed the perfect cell and six of the defect's structures in DD-RSH-CAM, on the same lattice but without dispersion forces. The perfect cell's atoms moved by up to 0.03 Å, which gained 0.07 eV, and the defect's structures were given the same moves beforehand. The valence-band top and the gap of 1.37 eV are DD-RSH-CAM's by our DFT code for the crystal's own cell, whose atoms were relaxed likewise, but on a k-mesh and with its symmetry kept. That widened the gap by 0.02 eV. DD-RSH-CAM's share of exact exchange falls from 100% at short range to 7% at long range, which is the inverse of the crystal's electronic permittivity, and is half way between at 0.4 Å.", "At each structure's end our DFT code searched for a lower electronic state, with the net spin free. The atoms were held in that search, so it can miss a state that is lower only once they have moved. For the states that count it found none more than 0.03 eV lower.", "At a charge of −2 the defect was also relaxed from the structure and spin that it has in HSE06, which gave no clearly lower state that it holds tightly.", "With r²SCAN+rVV10, VASP also relaxed the states that are stable or nearly so in a larger supercell, of 120 atoms whose images lie 16.7 Å apart, and corrected them likewise. That changed their energies by +0.03 eV at +2, −0.04 eV at +1, −0.03 eV at 0, −0.06 eV at −1 and −0.06 eV at −2. In that cell they and the perfect crystal were last relaxed with four k-points in place of one, which by itself changed their energies by up to 0.02 eV, except that a state with a trapped or a widely spread carrier kept one, and takes that change from a state without it. DD-RSH-CAM wasn't run in that cell, and its energies at those charges are given the same changes. Any other charge takes the change of the nearest one that was repeated.", "As the Fermi level rises through the gap, the defect's charge goes from +2 to 0, then −2. (+2/0) lies 0.30 eV above the valence-band top and 1.07 eV below the conduction-band bottom. It takes more than one electron at once (negative U), and there the charge +1 lies 0.23 eV higher. (0/−2) lies 1.34 eV above the valence-band top and 0.03 eV below the conduction-band bottom. It takes more than one electron at once (negative U), and there the charge −1 lies 0.20 eV higher.", "Counting from the valence-band top, the study from r²SCAN+rVV10's energies, in HSE06's gap of 1.4 eV, has (+2/0) at 0.28 eV; (0/−2) at 1.30 eV. That puts (+2/0) 1.14 eV and (0/−2) 0.12 eV below HSE06's conduction-band bottom.", "At a charge of 0, it has 7 Se at 2.91 to 3.36 Å, where Sb had 5 Se at 2.65 to 3.23 Å, and lies 0.4 Å off the site. At a charge of +2, it has 7 Se at 2.90 to 3.07 Å, where Sb had 5 Se at 2.65 to 3.23 Å, and lies 0.7 Å off the site, and one Se atom has moved 0.9 Å off its site, and two Se have formed a bond of 2.37 Å. At a charge of −2, it has 7 Se at 2.87 to 3.40 Å, where Sb had 5 Se at 2.65 to 3.23 Å, and lies 0.5 Å off the site, and 2 Sb atoms have moved 0.7 to 0.8 Å towards the defect's site.", "The defect's own relaxation in DD-RSH-CAM gained 0.02 eV at +2, 0.01 eV at +1, 0.01 eV at 0, 0.02 eV at −1 and 0.03 eV at −2.", "The following capture's numbers are only for information, and aren't settled, since one of its two states isn't counted as stable. At a charge of +2 the defect can capture an electron from the conduction-band bottom, which frees 0.85 eV. The atoms then move, by 12.2 amu^½ Å in mass-weighted distance, and give 0.89 eV to phonons, which is more than that, so it gives off no light. Of that relaxation, 0.08 eV is the correction for the cell's size, mostly for the ions' polarisation beyond it. The motion and its forces are only those within the cell. By the forces that set off that motion, the phonons' mean energy is 8 meV, and so the Huang–Rhys factor is 108. The two states' parabolas cross 0.00 eV up, which is the classical barrier to capture without light. Any error in DD-RSH-CAM's gap passes into these energies. This capture is at the level (+2/+1), 0.53 eV above the valence-band top and 0.85 eV below the conduction-band bottom. That isn't among the levels above, since the state at a charge of +1 misses being stable by 0.23 eV where it comes nearest. In that state, with one unpaired electron and 54% of the atoms' spin on eight Se, it has 7 Se at 2.93 to 3.27 Å, where Sb had 5 Se at 2.65 to 3.23 Å, and lies 0.5 Å off the site.", "The 4f electrons of Gd are held in the core, so any band edge, level or trapping that they would bring is left out. That near the valence-band top, and at so high a charge, (+2/0) may not lie in the gap at all, given the error of the correction for the cell's size. That near the conduction-band bottom, and at so high a charge, (0/−2) may not lie in the gap at all, given the error of the correction for the cell's size.", "In the study in r²SCAN, the last two electrons at a charge of −2 leave the spin as it was, and this Gd's bonds about as long. So they may be a pair that the perfect crystal would trap too, which wasn't calculated, and that charge may not be the defect's own."]}, "run_times": ["HSE06 single point, with a search for lower states, in our DFT code (60 atoms): 14 s on one H200.", "HSE06 relaxation, with a search for lower states, in our DFT code (60 atoms): 15 s on one H200.", "HSE06 band edges of the host in our DFT code, 2 runs (20 atoms): 49 to 67 s each on 16 vCPUs (AMD EPYC).", "HSE06 relaxation of the host's own cell in our DFT code (20 atoms): 90 s on 8 vCPUs (AMD EPYC).", "HSE06 relaxation, with a search for lower states, in our DFT code, 7 runs (60 atoms): 709 to 1,940 s each on 8 vCPUs (AMD EPYC, Intel Xeon).", "DD-RSH-CAM single point, with a search for lower states, in our DFT code (60 atoms): 31 s on one H200.", "DD-RSH-CAM relaxation, with a search for lower states, in our DFT code (60 atoms): 22 s on one H200.", "DD-RSH-CAM band edges of the host in our DFT code, 2 runs (20 atoms): 55 to 74 s each on 16 vCPUs (AMD EPYC).", "DD-RSH-CAM relaxation of the host's own cell in our DFT code (20 atoms): 147 s on 8 vCPUs (AMD EPYC).", "DD-RSH-CAM relaxation, with a search for lower states, in our DFT code, 6 runs (60 atoms): 759 to 7,560 s each on 8 vCPUs (AMD EPYC, Intel Xeon).", "HSE06 single point, with a search for lower states, in our DFT code (60 atoms): 816 s on 8 vCPUs (Intel Xeon).", "DD-RSH-CAM single point, with a search for lower states, in our DFT code (60 atoms): 981 s on 8 vCPUs (Intel Xeon).", "HSE06 single point of a reference in our DFT code, 2 runs (2 atoms): 19 to 24 s each on 8 vCPUs (AMD EPYC).", "r²SCAN+rVV10 single point, with a search for lower states, in our DFT code, 4 runs (60 atoms): 58 to 373 s each on 8 vCPUs (AMD EPYC, Intel Xeon).", "r²SCAN+rVV10 single point of a reference in our DFT code, 2 runs (2 atoms): 4 to 6 s each on 8 vCPUs (AMD EPYC)."]}